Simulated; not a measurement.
{"formula": "Ca2SnS4", "space_group": "Pnma", "property": "refractive index and optical absorption", "method": {"name": "r²SCAN+rVV10 by independent particles, moved to HSE06's gap, without excitons, local fields, phonons or spin–orbit coupling", "program": "dft", "known_error": "In our tests on 54 crystals with direct gaps over 1.2 eV, it missed the refractive index measured below the gap by 3% on average, while Abbe numbers were about a quarter too high, and absorption near the edge was often only half the measured."}, "notes": ["The onsets share the error of HSE06's gap. In our tests on 150 semiconductors to which it gave 1 to 4 eV, HSE06 missed the measured gap by 0.3 eV on average, and was up to about 1 eV too narrow in ionic ones.", "The remaining notes are on the crystal's structure and ground state.", "The gap in r²SCAN+rVV10 is typically 20 to 30% too narrow, by our tests."], "structure": {"cell": {"a": 13.862, "b": 8.155, "c": 6.542}, "sites": [["Ca", "4a", 0, 0, 0], ["Ca", "4c", 0.2284, 0.25, 0.4908], ["Sn", "4c", 0.4071, 0.25, 0.915], ["S", "4c", 0.0653, 0.25, 0.7393], ["S", "4c", 0.407, 0.25, 0.2766], ["S", "8d", 0.1695, 0.5212, 0.2485]], "relaxed_in": "r²SCAN+rVV10", "starting_structure": "a calculated one from the Materials Project"}, "values": {"refractive_index_at_long_wavelengths": 2.14, "electronic_permittivity": 4.57, "refractive_index_at_589_nm": 2.23, "refractive_index_at_589_nm_by_polarisation": {"along a": 2.19, "along b": 2.19, "along c": 2.3}, "birefringence_at_long_wavelengths": 0.089, "birefringence_at_589_nm": 0.108, "abbe_number": 17, "onset_of_direct_absorption_at_1_per_μm_eV": 3.5, "onset_above_band_gap_eV": 0.05, "onset_of_direct_absorption_at_10_per_μm_eV": 4.0, "direct_absorption_at_589_nm_per_μm": 0, "efficiency_of_an_ideal_solar_cell_0.5_μm_thick_by_direct_absorption_percent": 1.3}, "ground_state": {"method": "r²SCAN+rVV10", "program": "dft", "energy_above_hull_meV_per_atom": 22, "magnetic_order": "none"}, "notes_on_the_results": {"notes": ["Every transition is moved up by 0.67 eV, which makes the least direct gap 3.44 eV, as in HSE06. That is also its band gap.", "The transition across r²SCAN+rVV10's least direct gap, at Γ, is allowed: its Kane energy 2|p|²/m is 2.22 eV, as a mean over polarisations (4.1 along a, 2.5 along b and 0.00 along c). That is summed over the 2 transitions within about 0.03 eV of the lowest.", "Some polarisation reaches 1 per μm at 3.46 eV, and at 3.61 eV all of them do, a spread of 0.15 eV. By axis, it is first reached at 3.46 eV along a, 3.50 eV along b and 3.61 eV along c.", "Up to 10 eV, the mean ε₂, smoothed, has peaks of 3.6 at 4.5 eV and 9.3 at 6.6 eV."]}, "run_times": {"this_property": ["HSE06 single point with band energies (28 atoms, 18 k-points, bands at 1 k-point): 30 s on 32 vCPUs (AMD EPYC).", "r²SCAN+rVV10 single point with independent-particle optics, 2 runs (28 atoms, 24 k-points): 18 s (1 k-point for the optics, 98 empty bands) and 7.5 min (173 empty bands) on 16 vCPUs (AMD EPYC).", "Together these used 2.4 vCPU-hours."]}}